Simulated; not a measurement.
{"formula": "Bi12GeO20", "space_group": "I23", "property": "relaxed structure and ground state", "method": {"name": "PBEsol", "program": "VASP 6.6.1", "in_general": "The crystal is relaxed with density functional theory in VASP, a plane-wave PAW code, using PBEsol, a GGA functional, with spin. DFT starts from a learned potential's guess (PET-MAD or PET-OMat) where that lies near the starting structure, and from the starting structure too where the guess goes far. A few collinear magnetic orders are tried wherever a moment survives, and the relaxation keeps the starting symmetry unless such an order lowers it. All this is at 0 K, for perfectly ordered crystals, without zero-point energy, spin–orbit coupling, a Hubbard U or long-range dispersion forces. VASP gives the energies, forces and stresses, and our own optimiser moves the atoms and the cell, with the stress corrected for the finite cutoff.", "caveats": ["Spin–orbit coupling, which is left out, may narrow this gap. In our tests on 266 insulators with bismuth, pooled over methods from PBE and r²SCAN to hybrids and G₀W₀, it took 0.45 eV off the gap in the median, and up to 1.7."]}, "structure": {"cell": {"a": 10.122}, "sites": [["Bi", "24f", 0.0152, 0.1754, 0.6806], ["Ge", "2a", 0, 0, 0], ["O", "8c", 0.1014, 0.1014, 0.1014], ["O", "8c", 0.3037, 0.3037, 0.3037], ["O", "24f", 0.0108, 0.3676, 0.2471]], "relaxed_in": "PBEsol", "starting_structure": "a measured one from the Crystallography Open Database", "before_relaxation": {"space_group": "I23", "cell": {"a": 10.145}, "sites": [["Bi", "24f", 0.0157, 0.1759, 0.6816], ["Ge", "2a", 0, 0, 0], ["O", "8c", 0.0977, 0.0977, 0.0977], ["O", "8c", 0.3019, 0.3019, 0.3019], ["O", "24f", 0.0145, 0.3655, 0.2477]]}}, "values": {"volume_Å3_per_atom": 15.71, "density_g_per_cm3": 9.29, "formation_energy_eV_per_atom": -1.315, "band_gap_eV": 2.35, "least_direct_gap_eV": 2.7, "magnetic_order": "none"}, "measured": ["Measured at an unlisted temperature: a = 10.145 Å (Abrahams et al., Journal of Chemical Physics 47, 4034, 1967; COD 1534137). The relaxed volume is 0.7% smaller. In the measured cell, the relaxed fractional coordinates put every atom within 0.07 Å of its measured place. One Ge atom's 4 nearest O in the measured crystal lie at a mean of 1.72 Å, and in the relaxed one the same atoms lie at a mean of 1.78 Å. Either the calculation or the measurement may be at fault, since published coordinates are often much less sure than the cell."], "notes_on_the_results": {"notes": ["Relaxed Bi₁₂GeO₂₀: space group I23, 33 atoms in the primitive cell, 15.71 Å³ per atom, 9.29 g/cm³", "Neighbours: Bi has 5 O (3 at 2.10 to 2.23 and 2 at 2.57 to 2.61 Å) [1 more O at 3.05 Å]. Ge has 4 O at 1.78 Å [GeO₄ tetrahedron]. O1 has 1 Ge at 1.78 Å and 3 Bi at 2.61 Å. O2 has 3 Bi at 2.23 Å. O3 has 3 Bi (1 at 2.10, 1 at 2.23 and 1 at 2.57 Å, the nearest two 118° apart). The shortest Bi–Bi distance is 3.56 Å and Bi–Ge 3.69 Å.", "Formation energy: −1.315 eV per atom, from rhombohedral Bi (space group R-3m), Ge (space group Fd-3m) and O₂ molecules.", "Magnetism: no moments survive from a start with parallel spins.", "Band gap (PBEsol): 2.35 eV, indirect, from Γ to H. The least direct gap is 2.70 eV, at a point near k = (0.6, 0, 0). Spin–orbit coupling, which is left out, may narrow this gap. In our tests on 266 insulators with bismuth, pooled over methods from PBE and r²SCAN to hybrids and G₀W₀, it took 0.45 eV off the gap in the median, and up to 1.7. Here k is in the reciprocal axes of the conventional cell."]}, "run_times": {"this_calculation": ["VASP, PBEsol single point (33 atoms, 2×2×2 k-mesh, spin-polarised, light settings): 73 s on 32 vCPUs (Intel Xeon).", "The learned potential PET-OMat, finite-difference Hessian to precondition DFT's relaxation, 2 runs (33 atoms): 9 to 12 s each on 4 vCPUs (AMD EPYC).", "VASP, PBEsol relaxation, 2 runs (33 atoms): 3.0 min (2×2×2 k-mesh, 4 steps) and 7.4 min (4×4×4 k-mesh, 3 steps) on 32 vCPUs.", "VASP, PBEsol single point with band energies (33 atoms, 3×3×3 k-mesh, bands at 62 k-points): 7.8 min on 32 vCPUs (Intel Xeon).", "Together these used 10 vCPU-hours."]}}